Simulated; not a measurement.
{"material": "amorphous SiO₂/largely crystalline HfO₂ with an oxide layer of 75% P and 25% Y", "family": "dipole layers between amorphous silica and largely crystalline hafnia", "design": {"dopant": "P", "codopant": "Y", "share": 25}, "added_cations_1e14_per_cm2": {"P": 5.44, "Y": 1.81}, "method": "Learned potentials made this structure. NEP89 quenched the two films, and PET-MAD relaxed them, and then, with every mass set to 25 u, melted the middle of the stack at 5000 K, held it at 3200 K for 4.5 ps, cooled it to 1400 K in 9 ps and then to 100 K, and relaxed it. r²SCAN at 500 eV (PAW, Γ point, dipole correction) then relaxed it for up to 12 steps, towards 0.12 eV/Å. Atoms tagged 0 stayed where the potentials put them, and those tagged 2 moved as one body. The undoped stacks' and crystalline oxides' values were calculated beforehand in the DFT code, with the same PAW files. A threshold shift is the vacuum step of a blank, which is the same stack with a layer of HfO₂, less this stack's. Each film's order is measured by the strongest Bragg peak of its outermost 12 cations, which is 1 in a perfect crystal. With only that many atoms, even a glass has a sizeable peak by chance. They are mostly atoms that are held during the melt, so either film can be less ordered nearer the layer. A cell counts only if a chain of bonds to oxygen joins the silica to the hafnia. By our own rule, a bond is within 1.25 times the sum of two covalent radii, or 3.1 Å for Ag, Cd, Hg, Tl, Pb, Bi and Po. This test wasn't applied to the blank's cells, or to those of the check against measurements. In trials with P alone, no chain of bonds joined the silica to the hafnia in 3 of 16 cells. The shift of such a cell is that of two separate faces with the oxide between them, and not of a bonded gate stack.", "check_against_measurements": "This method missed its check: for six elements, differences between mean shifts were 0.32 V off, where 0.25 was allowed and predicting no change gives 0.44. That supports a large change's direction, and not its size. The other quantities are unchecked. No measured shift was compared for P. Measured with Y alone, in other stacks: −0.14 V for 0.1 nm of its oxide, and −0.22 V for 0.7 nm (Zheng et al., IEEE Transactions on Electron Devices, 2022).", "limits": "There is no silicon channel, gate metal or fixed charge, and the layer was put at the interface by hand. The potentials have no explicit long-range electrostatics. PET-MAD's energies favour large dipoles more than r²SCAN's do, so it probably exaggerates differences between layers. The slab's free faces can set its gap. The melt's height is fixed by an assumed volume for each oxide, which the added thickness mostly repeats.", "zero_of_the_shifts": "The blank only adds HfO₂ to HfO₂, which should shift nothing, yet its vacuum step lies 0.26 ± 0.05 V from that of the stack with no layer, for an unknown cause. So the zero of these shifts is unsure by about that much, and those from the blank were mostly more negative than the measured ones.", "threshold_shift_of_all_cells_V": {"mean": -0.42, "standard_error": 0.111, "cells": 114, "mean_from_the_stack_with_no_layer": -0.139}, "r2SCAN": {"vacuum_step_hafnia_less_silica_eV": -2.907, "slab_gap_eV": 3.274, "highest_filled_state_shares": {"O": 0.95, "Si": 0.04, "Hf": 0.0, "P": 0.0, "Y": 0.01}, "lowest_empty_state_shares": {"O": 0.4, "Si": 0.0, "Hf": 0.6, "P": 0.0, "Y": 0.0}, "threshold_shift_V": 1.13, "largest_force_left_eV_per_angstrom": 0.108, "dopants": {"P": {"effective_coordination_number": 3.79, "oxygen_bond_angstrom": 1.532, "share_of_its_oxygens_on_Si": 0.18, "share_of_its_oxygens_on_Hf": 0.55}, "Y": {"effective_coordination_number": 4.01, "oxygen_bond_angstrom": 2.16, "share_of_its_oxygens_on_Si": 0.44, "share_of_its_oxygens_on_Hf": 0.11}}, "strongest_Bragg_peak_of_the_outermost": {"Hf": 1.0, "Si": 0.63}, "fewest_bonds_to_cut_to_part_the_films": 6, "Si_O_Si_bridges": 44, "oxygens_on_one_Si": 8, "O_O_bonds": 0}, "structure_from_the_learned_potentials": {"cell_angstrom": [10.5, 10.5, 31.0], "elements": "O O Si O Si Si Si O O O O Si O O O O O O O Si O Si O Si O Si Si O O Si O Si O O O O O Si O O Si O Si Si O O Si O O O O Si Si O O O Si O Si O O O O O O O O Si O Si Si O O O O O Hf O O Hf Hf Hf O O Hf O O O O O Hf O O Hf Hf Hf Hf O O O O O Hf O Hf O O O Hf O O O O O O O Hf Hf Hf Hf Hf O Hf Hf O O O O O O Hf O O Hf O O O Hf O O Hf O O O P P O O P O P O O O Y P O O O O O Y O P O O O O O O", "tags": "10101110010010010110101010010010010000111011101000000100111001110110001011212111111121122221121212111121122121122222111111212111111121111221111111111111111111111111111111", "positions_angstrom": [[3.625, 1.5, 10.36], [4.858, 1.587, 7.929], [5.052, 6.988, 9.796], [4.294, 5.002, 7.008], [0.599, 2.51, 11.662], [3.541, 2.507, 11.657], [1.168, 9.958, 12.242], [9.667, 4.363, 6.412], [8.791, 8.791, 8.555], [2.054, 3.197, 11.694], [9.619, 6.216, 8.075], [8.195, 3.984, 7.033], [6.215, 5.328, 12.811], [8.882, 0.385, 5.461], [7.023, 5.058, 6.677], [8.277, 4.794, 11.182], [2.601, 3.229, 6.196], [3.828, 1.638, 12.984], [10.152, 3.057, 10.463], [2.325, 1.642, 6.297], [10.005, 6.944, 17.035], [7.65, 1.052, 6.306], [0.901, 6.493, 12.47], [9.894, 7.629, 8.812], [4.506, 9.663, 12.363], [5.708, 5.776, 7.264], [1.197, 8.036, 6.536], [8.527, 5.841, 13.735], [0.794, 8.129, 8.133], [0.125, 5.529, 6.982], [5.791, 8.307, 10.359], [8.999, 10.402, 8.561], [2.305, 1.253, 7.9], [4.432, 6.201, 11.038], [0.942, 1.291, 5.554], [7.701, 0.554, 7.858], [5.988, 5.991, 8.852], [3.509, 1.893, 8.807], [6.727, 10.493, 11.315], [6.669, 8.322, 12.864], [4.674, 5.178, 12.271], [0.524, 9.231, 5.683], [5.932, 9.146, 11.751], [3.762, 0.094, 13.438], [10.358, 2.922, 13.083], [8.339, 3.732, 8.63], [0.484, 7.783, 11.658], [3.242, 3.494, 8.816], [4.696, 9.592, 7.373], [5.389, 7.23, 6.603], [7.774, 2.646, 6.254], [4.857, 0.524, 6.671], [4.173, 8.086, 7.28], [7.586, 2.359, 10.66], [3.883, 7.493, 8.774], [3.593, 0.827, 5.688], [8.597, 3.542, 10.207], [2.201, 10.164, 13.488], [7.786, 4.861, 12.75], [1.544, 5.079, 7.642], [6.196, 0.616, 5.773], [0.862, 0.916, 11.604], [4.611, 3.688, 11.611], [10.061, 7.396, 10.386], [0.556, 6.672, 5.915], [9.089, 0.328, 10.112], [1.73, 8.815, 11.192], [10.387, 0.167, 6.041], [2.803, 8.039, 6.42], [2.924, 4.26, 7.411], [8.012, 0.901, 11.19], [10.269, 0.291, 7.651], [5.107, 2.855, 22.18], [8.463, 1.005, 22.652], [6.136, 4.487, 23.716], [4.476, 0.029, 14.931], [1.861, 6.233, 24.692], [2.586, 6.194, 22.894], [1.137, 3.924, 18.872], [1.46, 6.165, 21.073], [5.372, 2.681, 20.053], [2.376, 0.028, 17.682], [7.374, 6.597, 18.583], [8.501, 7.986, 22.739], [9.546, 0.984, 24.47], [1.565, 4.849, 16.446], [1.072, 0.728, 21.331], [6.134, 0.986, 23.723], [8.332, 2.734, 24.817], [3.19, 7.985, 24.654], [7.024, 6.239, 23.097], [3.154, 9.668, 19.423], [6.492, 1.05, 19.495], [1.861, 9.73, 24.696], [4.149, 8.0, 22.857], [7.024, 2.736, 23.098], [1.372, 2.556, 20.619], [8.33, 6.229, 24.813], [9.841, 2.455, 20.432], [7.375, 2.824, 21.056], [7.752, 9.632, 21.018], [10.066, 6.045, 19.904], [9.548, 4.485, 24.457], [2.342, 1.514, 16.418], [5.107, 9.968, 19.669], [3.186, 0.983, 24.643], [0.109, 2.727, 23.754], [3.072, 7.727, 21.108], [7.024, 9.737, 23.101], [8.545, 4.334, 22.75], [0.342, 8.027, 21.213], [8.329, 9.731, 24.823], [0.108, 6.232, 23.757], [0.108, 9.73, 23.766], [6.133, 7.986, 23.724], [0.821, 4.48, 25.53], [4.056, 4.54, 22.806], [4.137, 1.021, 22.803], [4.283, 6.404, 19.766], [8.331, 1.056, 20.462], [0.745, 5.689, 18.029], [4.181, 1.124, 20.72], [9.546, 7.985, 24.466], [9.142, 4.355, 20.786], [3.188, 4.486, 24.642], [2.144, 6.533, 19.152], [2.008, 1.624, 18.927], [2.739, 9.736, 22.793], [0.878, 7.787, 15.177], [3.284, 4.849, 20.876], [2.564, 3.167, 17.433], [5.157, 9.714, 22.092], [0.821, 0.985, 25.539], [8.809, 7.723, 20.642], [9.029, 8.594, 18.815], [4.351, 5.992, 17.793], [5.402, 8.052, 19.792], [1.86, 2.732, 24.69], [0.82, 7.979, 25.538], [7.811, 6.093, 21.222], [1.744, 9.467, 20.876], [0.614, 4.383, 21.515], [0.792, 9.65, 18.911], [2.669, 2.698, 22.73], [7.015, 5.165, 18.649], [10.11, 8.028, 15.94], [3.599, 5.449, 13.41], [9.218, 0.538, 18.602], [9.872, 9.715, 18.284], [5.735, 8.672, 16.042], [9.012, 2.273, 13.67], [5.874, 4.877, 19.735], [10.302, 9.489, 16.781], [5.094, 6.272, 22.162], [7.026, 7.24, 14.567], [5.006, 5.167, 16.653], [9.149, 1.885, 15.066], [10.349, 9.037, 12.588], [8.178, 4.212, 18.934], [5.458, 6.002, 15.519], [7.884, 3.305, 13.348], [1.747, 5.889, 14.259], [8.823, 8.274, 15.252], [4.576, 9.581, 16.189], [4.675, 10.476, 17.526], [3.144, 9.028, 16.407], [8.734, 1.081, 12.662], [6.37, 4.566, 17.324], [4.151, 3.059, 18.658], [4.117, 4.013, 16.259]]}, "structure_after_r2SCAN": {"cell_angstrom": [10.5, 10.5, 31.0], "elements": "O O Si O Si Si Si O O O O Si O O O O O O O Si O Si O Si O Si Si O O Si O Si O O O O O Si O O Si O Si Si O O Si O O O O Si Si O O O Si O Si O O O O O O O O Si O Si Si O O O O O Hf O O Hf Hf Hf O O Hf O O O O O Hf O O Hf Hf Hf Hf O O O O O Hf O Hf O O O Hf O O O O O O O Hf Hf Hf Hf Hf O Hf Hf O O O O O O Hf O O Hf O O O Hf O O Hf O O O P P O O P O P O O O Y P O O O O O Y O P O O O O O O", "tags": "10101110010010010110101010010010010000111011101000000100111001110110001011212111111121122221121212111121122121122222111111212111111121111221111111111111111111111111111111", "positions_angstrom": [[3.548, 1.465, 10.362], [4.858, 1.587, 7.929], [5.03, 6.937, 9.788], [4.294, 5.002, 7.008], [0.579, 2.379, 11.713], [3.546, 2.401, 11.698], [1.185, 9.814, 12.271], [9.667, 4.363, 6.412], [8.791, 8.791, 8.555], [2.04, 3.085, 11.889], [9.619, 6.216, 8.075], [8.195, 3.984, 7.033], [6.269, 5.315, 12.654], [8.882, 0.385, 5.461], [7.023, 5.058, 6.677], [8.385, 4.731, 11.149], [2.601, 3.229, 6.196], [3.882, 1.479, 12.979], [10.19, 2.93, 10.473], [2.325, 1.642, 6.297], [10.266, 6.47, 16.857], [7.65, 1.052, 6.306], [0.973, 6.29, 12.246], [9.894, 7.629, 8.812], [4.498, 9.489, 12.29], [5.708, 5.776, 7.264], [1.197, 8.036, 6.536], [8.617, 5.721, 13.667], [0.794, 8.129, 8.133], [0.125, 5.529, 6.982], [5.846, 8.183, 10.389], [8.999, 10.402, 8.561], [2.305, 1.253, 7.9], [4.376, 6.098, 10.986], [0.942, 1.291, 5.554], [7.701, 0.554, 7.858], [5.988, 5.991, 8.852], [3.509, 1.893, 8.807], [6.654, 10.482, 11.245], [6.792, 8.379, 12.868], [4.706, 5.087, 12.204], [0.524, 9.231, 5.683], [5.976, 9.085, 11.724], [3.801, -0.082, 13.387], [10.295, 2.841, 13.106], [8.339, 3.732, 8.63], [0.521, 7.664, 11.61], [3.242, 3.494, 8.816], [4.696, 9.592, 7.373], [5.389, 7.23, 6.603], [7.774, 2.646, 6.254], [4.857, 0.524, 6.671], [4.173, 8.086, 7.28], [7.593, 2.333, 10.637], [3.883, 7.493, 8.774], [3.593, 0.827, 5.688], [8.648, 3.474, 10.176], [2.242, 10.007, 13.497], [7.821, 4.788, 12.674], [1.544, 5.079, 7.642], [6.196, 0.616, 5.773], [0.836, 0.792, 11.696], [4.626, 3.57, 11.611], [10.014, 7.394, 10.385], [0.556, 6.672, 5.915], [9.082, 0.299, 10.123], [1.732, 8.737, 11.158], [10.387, 0.167, 6.041], [2.803, 8.039, 6.42], [2.924, 4.26, 7.411], [7.964, 0.859, 11.156], [10.269, 0.291, 7.651], [5.356, 2.314, 21.975], [8.709, 0.489, 22.442], [6.385, 3.952, 23.5], [4.6, -0.239, 14.828], [2.11, 5.698, 24.477], [2.825, 5.647, 22.682], [1.419, 3.427, 18.678], [1.692, 5.629, 20.854], [5.592, 2.167, 19.838], [2.361, -0.45, 17.474], [7.655, 6.101, 18.501], [8.742, 7.424, 22.522], [9.795, 0.45, 24.255], [1.787, 4.339, 16.23], [1.408, 0.248, 21.225], [6.384, 0.452, 23.508], [8.581, 2.199, 24.602], [3.44, 7.45, 24.439], [7.273, 5.704, 22.882], [3.238, 9.128, 19.189], [6.669, 0.51, 19.32], [2.11, 9.196, 24.481], [4.398, 7.476, 22.642], [7.274, 2.201, 22.883], [1.639, 2.034, 20.417], [8.579, 5.694, 24.598], [10.095, 1.883, 20.194], [7.619, 2.295, 20.838], [8.059, 9.103, 20.829], [10.301, 5.488, 19.689], [9.797, 3.95, 24.242], [2.43, 1.044, 16.212], [5.191, 9.497, 19.369], [3.436, 0.448, 24.428], [0.359, 2.192, 23.539], [3.289, 7.202, 20.914], [7.274, 9.202, 22.886], [8.805, 3.769, 22.541], [0.55, 7.478, 21.0], [8.579, 9.196, 24.608], [0.358, 5.697, 23.542], [0.358, 9.196, 23.55], [6.383, 7.452, 23.509], [1.07, 3.945, 25.315], [4.3, 4.011, 22.593], [4.383, 0.49, 22.59], [4.502, 5.911, 19.543], [8.536, 0.529, 20.226], [0.979, 5.156, 17.811], [4.348, 0.619, 20.51], [9.796, 7.45, 24.251], [9.394, 3.783, 20.576], [3.438, 3.952, 24.427], [2.376, 6.018, 18.934], [2.26, 1.142, 18.72], [2.984, 9.186, 22.604], [0.986, 7.287, 14.901], [3.528, 4.327, 20.661], [2.818, 2.684, 17.192], [5.394, 9.197, 21.9], [1.07, 0.45, 25.324], [9.024, 7.148, 20.377], [9.222, 8.078, 18.566], [4.603, 5.534, 17.58], [5.56, 7.6, 19.546], [2.109, 2.197, 24.475], [1.069, 7.444, 25.322], [8.062, 5.52, 21.036], [1.942, 8.943, 20.724], [0.852, 3.84, 21.314], [0.828, 9.356, 18.933], [2.932, 2.199, 22.541], [7.257, 4.669, 18.483], [10.325, 7.572, 15.787], [3.654, 5.288, 13.387], [9.255, 0.042, 18.279], [10.023, 9.257, 18.118], [5.857, 8.379, 15.935], [8.915, 2.196, 13.658], [6.1, 4.372, 19.543], [10.746, 9.006, 16.707], [5.342, 5.75, 21.945], [7.146, 7.141, 14.47], [5.279, 4.732, 16.433], [9.021, 1.814, 15.056], [10.415, 8.847, 12.654], [8.403, 3.689, 18.738], [5.773, 5.602, 15.346], [7.818, 3.242, 13.298], [1.658, 5.299, 13.911], [8.984, 8.004, 15.333], [4.682, 9.272, 16.034], [4.749, 10.13, 17.379], [3.281, 8.652, 16.208], [8.66, 1.012, 12.65], [6.636, 4.142, 17.131], [4.402, 2.556, 18.437], [4.4, 3.57, 16.041]]}, "notes_on_the_results": {"note": "This is one small cell. Its step scatters from cell to cell by 0.6 to 1.2 V, depending on the layer, so only the mean of many is a prediction. A state's shares are as the DFT code divides it among the atoms, and another division would give other shares. In 26 of the 114 cells in the mean, cutting 3 bonds or fewer would part the two films. The other 88 have a mean shift of −0.44 ± 0.13 V."}, "run_times": ["melt and quench of 2 cells with the learned potential PET-MAD, 64 runs (170 atoms): 2,610 to 5,539 s each on 4 vCPUs (AMD EPYC, Intel Xeon).", "r²SCAN relaxation, 128 runs (170 atoms): 126 to 662 s each on 16 vCPUs (AMD EPYC, Intel Xeon).", "HSE06 single point, 3 runs (170 atoms): 481 to 887 s each on 16 vCPUs (AMD EPYC, Intel Xeon)."]}